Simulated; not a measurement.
{"formula": "K2NaGaP2", "space_group": "Ibam", "property": "electronic permittivity and Born charges", "method": {"name": "HSE06 perturbation theory, with the ions held, on the structure from r²SCAN+rVV10", "program": "dft", "known_error": "In our tests of HSE06 on 19 crystals without moments, the electronic permittivity was typically 2% from the measured one, and at worst 35% too low."}, "notes": ["The indices and the reflectance, at normal incidence, hold well below the gap and above the vibrations, and the polarisability is by Clausius and Mossotti's relation. A single permittivity is a mean over directions, and the single index and the reflectance follow from the mean electronic permittivity. The principal indices are listed lowest first, and the birefringence is their spread.", "Tensors have x along a and y in the plane of a and b, and a Born tensor is that of the atom at its site's listed position, with a row for each direction of the field.", "The structure's stability wasn't tested in HSE06.", "The remaining notes are on the crystal's structure and ground state.", "The gap in r²SCAN+rVV10 is typically 20 to 30% too narrow, by our tests."], "caution": "Some of these results are doubtful; see the notes after them.", "structure": {"cell": {"a": 6.54, "b": 14.387, "c": 6.35}, "sites": [["K", "8j", 0.2407, 0.1741, 0], ["Na", "4a", 0, 0, 0.25], ["Ga", "4b", 0.5, 0, 0.25], ["P", "8j", 0.2, 0.4075, 0]], "relaxed_in": "r²SCAN+rVV10", "starting_structure": "a measured one from the Crystallography Open Database"}, "values": {"electronic_permittivity": 5.64, "refractive_index": 2.37, "principal_refractive_indices": [2.209, 2.345, 2.557], "birefringence": 0.348, "reflectance_below_the_gap": 0.166, "electronic_polarisability_Å3_per_formula_unit": 21.7, "electronic_permittivity_tensor": [[5.5, 0, 0], [0, 4.88, 0], [0, 0, 6.54]], "born_charges_e": [{"site": "K", "mean": 1.15, "tensor": [[1.02, -0.26, 0], [-0.11, 1.32, 0], [0, 0, 1.1]]}, {"site": "Na", "mean": 0.83, "tensor": [[1.35, 0, 0], [0, 0.3, 0], [0, 0, 0.84]]}, {"site": "Ga", "mean": 2.04, "tensor": [[1.5, 0, 0], [0, 1.03, 0], [0, 0, 3.6]]}, {"site": "P", "mean": -2.58, "tensor": [[-2.44, 0.63, 0], [0.51, -1.99, 0], [0, 0, -3.32]]}]}, "ground_state": {"method": "r²SCAN+rVV10", "program": "dft", "energy_above_hull_meV_per_atom": 0, "magnetic_order": "none"}, "notes_on_the_results": {"notes": ["Those differ slightly, which adds to the error of any difference between the runs, and can by itself fail a check.", "The field's first k-mesh was too coarse, so HSE06's response is from a finer one."]}, "run_times": {"this_property": ["HSE06 single point (12 atoms, 16 k-points): 9 s on 16 vCPUs (AMD EPYC).", "HSE06 DFPT permittivity and Born charges with their ground state (12 atoms, 16 k-points): 13 min on 16 vCPUs (Intel Xeon).", "r²SCAN DFPT permittivity and Born charges with their ground state (12 atoms, 16 k-points): 83 s on 4 vCPUs (AMD EPYC).", "r²SCAN DFPT permittivity and Born charges with their ground state (12 atoms, 48 k-points, further k-points of its own for the field's response): 33 s on 16 vCPUs (AMD EPYC).", "HSE06 DFPT permittivity and Born charges with their ground state (12 atoms, 64 k-points, further k-points of its own for the field's response): 71 s on 32 vCPUs (AMD EPYC).", "Together these used 4.4 vCPU-hours."]}}